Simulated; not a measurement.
{"formula": "Na6MnSe4", "space_group": "P6_3mc", "property": "lattice thermal conductivity", "of": {"temperature_K": 600}, "method": {"name": "the phonons' Boltzmann equation with three-phonon, four-phonon and isotope scattering but none by spins, and wave-like tunnelling between branches, on forces from r²SCAN+rVV10", "program": "The DFT code, phono3py 4.13 and FourPhonon 1.3, with our own scripts for the force constants", "known_error": "In our tests near 300 K, some in PBEsol, crystals that were too anharmonic for this method or had imaginary modes came out at 0.3 to 4 times the measured value."}, "notes": ["An element's sites are numbered in the order in which the structure lists them.", "Wavevectors q are in the reciprocal axes of the conventional cell.", "The remaining notes are on the crystal's structure and ground state.", "Without a U, the gap in r²SCAN+rVV10 of a compound with moments on an open d shell can be several times too narrow.", "r²SCAN+rVV10 can choose the wrong magnetic order, or give one to a crystal that really has none."], "caution": "Some of these results are doubtful; see the notes after them.", "structure": {"cell": {"a": 9.308, "c": 7.144}, "sites": [["Na", "6c", 0.1476, 0.8524, 0], ["Na", "6c", 0.4702, 0.5298, 0.3298], ["Mn", "2b", "1/3", "2/3", 0.7099], ["Se", "2b", "1/3", "2/3", 0.0635], ["Se", "6c", 0.1849, 0.8151, 0.6011]], "relaxed_in": "r²SCAN+rVV10", "starting_structure": "a measured one from the Crystallography Open Database"}, "values": {"conductivity_W_per_m_K": null}, "ground_state": {"method": "r²SCAN+rVV10", "program": "dft", "energy_above_hull_meV_per_atom": 0, "magnetic_order": "antiferromagnetic"}, "notes_on_the_results": {"notes": ["The conductivity isn't settled, since in displacements as large as thermal motion's at 600 K the cubic forces are 36.7% of the harmonic ones, and we trust force constants of the lattice at rest only up to 30%. The fitted force constants give no imaginary phonon.", "Its phonons' widths are on average 10.3% of their frequencies, where we trust this perturbation theory only up to 8%. Without four-phonon scattering, whose calculated rates are unsure once they are so high, the mean width would be 5.8%. The solution itself came to 0.61 W/(m K), as a mean over directions. That and the figures below may be far off, and count as no values. In our tests, crystals that were too anharmonic mostly came out at 0.4 to 0.9 times their measured conductivities, but CuI at 4 times. The force constants were fitted to the forces in 32 randomly displaced supercells, with Born charges found by perturbation theory with PBEsol+U, on the crystal as relaxed in that, with a U of 3.9 eV on Mn.", "By direction, the solution came to 0.60 W/(m K) in the plane of a and b, and 0.63 along c.", "The forces are those of the antiferromagnetic state that was calculated, at 0 K. Its spins then have less symmetry than the crystal, so the fit averages the force constants over their domains, and misses the harmonic forces by 0.2%. Heat that the spins carry is left out, and so is their scattering of phonons. That scattering would lower the lattice's part, above all where the spins are disordered. In our test at 300 K, MnF₂, MnO and MnTe, and NiO and Fe₂O₃ with a U, came out at 0.7 to 1.4 times their measured conductivities, but Cr₂O₃ at 3.4 times.", "The heat capacity is 1.68 MJ/(m³ K). In displacements as large as classical thermal motion's, the cubic forces are 37% of the harmonic ones. The strongest bonds set that figure, which says little of a loosely held atom. Over all the modes, most of which carry little heat, the phonons' widths are on average 10.3% of their frequencies, and would be 5.8% without four-phonon scattering. Four-phonon collisions make 24% of the scattering of those that carry the heat.", "Half of the heat is carried by phonons below 32 cm⁻¹, and nine tenths below 82, in a spectrum that reaches 254. Half is carried by free paths of over 7.7 nm, in modes that hold 0.54% of the heat capacity. Half is carried by phonons that are faster than 1.8 km/s, and half by those that live longer than 4.2 ps. These medians follow whichever modes still carry the heat, so more scattering can raise them.", "By frequency, in steps of 20 cm⁻¹ from zero, the shares of the heat are 22, 44, 14, 9, 4, 2 and 1%, with 4% above 140. By branch, counted from the lowest at each wavevector, the first 6 carry 18, 27, 29, 3, 3 and 2%, and the other 60 together 19%.", "These are the 8 modes with the largest shares of the heat on this mesh of 343 wavevectors, each with its number of equivalent wavevectors, its frequency, speed and lifetime, and their joint share: branch 3 at q = (1/7, 0, 0), ×6, 23 cm⁻¹, 3.8 km/s, 8.4 ps, 8.3%; branch 3 at q = (1/7, 0, 1/7), ×12, 32 cm⁻¹, 3.3 km/s, 5.3 ps, 7.7%; branch 2 at q = (1/7, 0, 1/7), ×12, 18 cm⁻¹, 2.0 km/s, 12 ps, 6.0%; branch 2 at q = (1/7, 0, 0), ×6, 11 cm⁻¹, 1.9 km/s, 23 ps, 5.5%; branch 3 at q = (0, 0, 1/7), ×2, 24 cm⁻¹, 3.5 km/s, 12 ps, 4.4%; branch 1 at q = (1/7, 0, 1/7), ×12, 17 cm⁻¹, 1.8 km/s, 7.2 ps, 3.2%; branch 1 at q = (1/7, 0, 0), ×6, 11 cm⁻¹, 1.8 km/s, 11 ps, 2.5%; branch 2 at q = (1/7, 1/7, 1/7), ×12, 24 cm⁻¹, 2.0 km/s, 4.3 ps, 1.8%. The modes nearest Γ also stand for the longer waves that the mesh misses, so their shares, and those of the lowest frequencies, depend on the mesh. The four-phonon rates are sampled at random, so the lifetime and share of a mode that is scattered mostly that way can be far off.", "It would be 18% higher without four-phonon scattering, the same with one isotope of each element, and the same by relaxation times. Tunnelling between modes gives 46% of it, or 0.28 W/(m K), which is left out of the shares of the heat above. Our own correction for the longest sound waves, which phono3py's mesh samples poorly, gives 9% of the conductivity. In grains of 100 nm, whose walls scatter every phonon, it is 0.57 W/(m K), or 93% as much. That includes 0.28 W/(m K) of tunnelling, which was calculated again with the walls' scattering added to the modes' widths. Of the heat in those grains, tunnelling aside, half is carried below 32 cm⁻¹ and nine tenths below 86, and the lowest three branches carry 70%. With tunnelling, the conductivity within such a grain is 0.56 W/(m K) along a, 0.56 along b and 0.58 along c. Tunnelling isn't calculated again for the mean values without four-phonon scattering and with one isotope of each element, but is held at 0.28 W/(m K).", "By the fitted force constants, the lowest optical mode at Γ is 53 cm⁻¹, moving the atoms mostly perpendicular to c, with 72% of its kinetic energy on Se (52% on Se1 and 21% on Se2) and 27% on Na (13% on Na1 and 13% on Na2); and the lowest mode of the waves that double the cell, at M, is 32 cm⁻¹, moving the atoms mostly perpendicular to c, with 62% of its kinetic energy on Se (47% on Se2 and 15% on Se1), 24% on Na (13% on Na2 and 11% on Na1) and 15% on Mn. Under 40 cm⁻¹ the fit can be off by tens of cm⁻¹, and can hide a weak instability. A mode can be low because its atoms are heavy, so these shares needn't show which atom is held most loosely.", "At 600 K its phonons are strongly damped. Heat then also shifts their frequencies, which is left out, and can change the value by a third or more.", "A separate calculation of its harmonic spectrum, by frozen waves, found no imaginary mode at its own wavevectors."]}, "run_times": {"this_property": ["Drawing of randomly displaced supercells: 3 s on 4 vCPUs (AMD EPYC).", "r²SCAN+rVV10 single point, 36 runs (spin-polarised): from 45 s (132 atoms, 2 k-points) to 4.6 min (220 atoms, 4 k-points) on 16 vCPUs (AMD EPYC), summing to 57 min.", "PBEsol+U single point, 2 runs (44 atoms, spin-polarised): 21 s (16 k-points) and 45 s (45 k-points) on 16 vCPUs (AMD EPYC).", "PBEsol+U relaxation (44 atoms, 16 k-points, spin-polarised, 5 steps): 36 s on 16 vCPUs (AMD EPYC).", "PBEsol+U single point with band energies, 2 runs (44 atoms, 45 k-points, spin-polarised): 47 s (bands at 5 k-points) and 2.1 min (bands at 49 k-points) on 16 vCPUs (AMD EPYC).", "PBEsol+U DFPT permittivity and Born charges with their ground state (44 atoms, 3×3×3 k-mesh, further k-points of its own for the field's response, spin-polarised): 9.2 min on 16 vCPUs (AMD EPYC).", "phono3py and FourPhonon, phonon Boltzmann transport with three-phonon scattering and randomly sampled four-phonon processes, after a fit of force constants to given forces (22 atoms, 343 three-phonon q-points): 3.0 min on 16 vCPUs (AMD EPYC).", "Together these used 20 vCPU-hours."]}}